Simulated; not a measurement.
{"film": "amorphous InGaZnO₄", "defect": "an oxygen vacancy", "series": "Oxygen vacancies in amorphous InGaZnO₄, from site to site", "method": "Plane-wave PAW DFT in our DFT code, at the one k-point (¼, ¼, ¼) and at the film's own fixed lattice. r²SCAN found the structures, with the middle of a smooth cutoff at 330 eV in the searches and then at 540 eV. HSE06, DD-PBE0 and HISS are single points at those structures, at 510 eV. DD-PBE0 has 1/ε∞ = 0.276 of exact exchange, by the film's calculated ε∞, and HISS is a double range-separated hybrid. An even number of electrons was relaxed without spin, and then tested for a lower magnetic state in r²SCAN, but in the hybrids only at saddles with a narrow gap. \"HSE06, relaxed\" is no single point, but has each structure converged again in HSE06. At each charge DFT relaxed starting structures about the site, and for a full shell that stayed there a learned potential proposed more. The lowest form at the site was taken, which needn't be the lowest in the cell. Where hops were searched, it then settled, step by step, into any lower minimum that it reaches with its electrons kept, either over less than 0.2 eV or, if that minimum is no hop away, by a way no higher than its lowest hop. Values are for the settled form unless they say otherwise. A vacancy lies at that O site of the perfect film which is left over when all O are matched to those by the least movement, so it can move while trapped electrons stay on some of the same metals. An ionised one often settles at another site, and its main level then includes that move. Annealing, which wasn't done, would let an ionised one find lower sites and the glass close up further about it, and so raise its levels. A formation energy has the Fermi level at the conduction edge, counts O from ½O₂ and H from ½H₂ at rest, and has Kumagai and Oba's correction for a charge's images. A level (q/q′) is the Fermi level at which those charges tie. Levels are counted from the same method's conduction edge in the perfect cell, with its atoms at rest, so a negative one is in the gap and a positive one in the band. That edge is at Γ, from a 2×2×2 mesh. Electrons that spread over more than a quarter of the atoms are the band's, and give no value. Atoms' shares and charges, lengths and harmonic wavenumbers are r²SCAN's. A free energy adds the ideal gas and three modes for each atom that comes or goes, and no other change in the film's vibrations or edges. To see whether the glass itself had relaxed, each full shell's form was undone, with any missing O put back in the best of up to 25 holes. A form one hop away wasn't, and may include such a gain. It's the end of one of the lowest few hops, and others may end lower. In, Ga and Zn count as bonded to O within 2.65, 2.35 and 2.5 Å, and to H within 2.45, 2.2 and 2.25. A bond to O is broken or made if it passes that by 0.15 Å on both sides. Coordinates are in Å from the O, the vacant site, the H or the middle of two H.", "film's_making": "The film is modelled by 8 cubic, periodic and stoichiometric cells of 168 atoms, with no surface and no hydrogen of their own. A learned potential cooled each from a melt, at 10 K/ps from 1,900 to 700 K, at no pressure. r²SCAN relaxed the cells to zero pressure, though a cube keeps a shear stress of about 1 GPa, and aged them: it put a vacancy (neutral, and +2) or a proton at each O, or a hydride beside each metal atom, relaxed, undid that and relaxed again, and kept any form that was over 0.04 eV lower with no O–O or metal–metal bond. A wider search can still find lower ones. A sputtered or ALD film isn't made so, and its structure may differ.", "known_errors": "At 34 sites r²SCAN's search was repeated with twice the effort and another seed. Of their 60 forms, 49 kept their energy within 0.05 eV. Seven came out lower, by up to 0.4 eV (about 30% of r²SCAN's gap), and four higher, by up to 0.75. Forms in five compositions were relaxed again in cells eight times as large, in r²SCAN at the lower cutoff and with no new search. Some bare vacancies then gave their electrons to the band, and fell by 0.4 to 1.5 eV (30% of r²SCAN's gap or more), so the small cell can hold forms that a film wouldn't. They were all three neutral ones whose filled level lay within 0.3 eV of the conduction edge, three of 13 from there to 0.7, and seven of nine at +1 within 0.6, but none of 13 deeper forms. With electrons kept at the defect, 39 levels moved by 0.05 eV (root mean square; 4% of that gap), and 81 formation energies by 0.06, but 20 others, in which more than five atoms move over 0.5 Å, by 0.18 (15%). At the same structures, 16 r²SCAN levels differed in VASP by 0.04 eV, and 40 formation energies by 0.07 (root mean squares; 3 and 5% of the gap). From each method's conduction edge, 29 levels lay on average 0.57 eV higher in r²SCAN than in the RPA with G₀W₀'s edge, and 0.40 higher in HSE06 (19 and 14% of G₀W₀'s gap). DD-PBE0's and HISS's differed from the RPA's by 2 and 5% of it (root mean squares), though their gaps are 17% wider. Where the ionised vacancy barely stays at its site, how far it settles depends on the search. ", "lab_check": "We found no measured thermodynamic level or formation energy of this defect in an amorphous film, so those and their trends with composition are unchecked. In crystalline ZnO, each method makes the vacancy deep, with no stable +1 charge, as is observed. Its filled level's depth there was 32% (1.0 eV) less than its absorption peak's energy in HSE06, which misses our bar of 0.8 eV, and 9 to 11% less in DD-PBE0 and HISS. With no bar set, 53 neutral vacancies' filled levels in amorphous InGaZnO₄ were compared with the mean optical depths of states in two sorts of transistor, which were put down to vacancies only by comparison with DFT. On average HSE06's were 17 and 31% too shallow, DD-PBE0's 36 and 13% too deep, and HISS's within 15%. HSE06's gap of amorphous InGaZnO₄ is 21% under measured ones, and DD-PBE0's and HISS's are 8 to 9% over.", "cell": {"atoms": "In24 Ga24 Zn24 O96", "side_Å": 12.93, "film's_density_g/cm³": 5.84}, "site": "cell 1, site 97 (InGa2Zn), an O that was chosen at random, apart from its cell's others, but its defect then led to a lower form of the cell, in which it needn't be a typical one", "that_O_in_the_perfect_film": {"its_metals_(and_how_many_O_each_has)": "Ga at 1.92 Å (4 O), Zn at 2.00 Å (4 O), Ga at 2.11 Å (6 O), In at 2.25 Å (6 O)", "Bader_charge_e": -1.32, "electron's_potential_energy_over_the_mean_at_O_eV": -0.16, "atoms_within_3.5_Å_xyz": "O 0.00 0.00 0.00; Ga 0.29 -1.33 1.36; Zn -0.84 1.66 0.73; Ga 1.83 -0.42 -0.96; In -1.31 -0.82 -1.62; O 1.70 -2.04 0.28; O 0.75 -1.44 -2.18; O 2.64 0.70 0.34; O -2.08 0.73 1.91; O -1.02 -2.68 -0.62; Ga 1.90 1.07 1.99; O 1.09 -0.39 2.76; O 0.91 2.52 1.46; O -3.22 -0.36 -0.80; O -1.32 0.79 -2.97; O -0.90 -2.34 2.26; O -1.86 2.92 -0.29; O 2.43 0.73 -2.39"}, "cell's_gap_eV": {"r²SCAN": 1.3, "HSE06": 2.42, "DD-PBE0": 3.36, "HISS": 3.31, "HSE06, relaxed": 2.46}, "calculated_static_permittivity_in_the_correction": 13.1, "charges": [{"charge": "+2", "starting_structures": "30, of which 3 went to another place or bonding", "film's_change": {"furthest_move": "Zn by 0.88 Å", "move_over_0.5_Å": "1 Zn and 2 O", "bonds_broken": "1 Ga–O", "bonds_made": "1 Ga–O and 1 Zn–O"}, "atoms_within_3.5_Å_xyz": "O -0.80 -2.13 -0.06; Ga 0.40 -1.73 1.47; In -1.41 -0.81 -1.71; Ga 2.17 -0.58 -1.18; O 0.67 -1.37 -2.08; O 2.55 0.66 0.17; O 1.80 -2.07 0.27; Ga 1.82 1.03 1.86; O 0.96 -0.40 2.60; Zn -1.12 2.37 1.19; O -2.05 0.85 1.91; O 0.88 2.55 1.46; O -1.30 0.85 -2.93; O -3.23 -0.35 -0.78", "formation_energy_eV": {"r²SCAN": 3.6, "HSE06": 3.84, "DD-PBE0": 4.69, "HISS": 4.94, "HSE06, relaxed": 3.87}, "of_which_the_images'_correction_in_r²SCAN_eV": 0.43, "a_lower_form_one_hop_away": {"hop": "the vacancy moves", "barrier_in_r²SCAN_eV": 0.45, "formation_energy_eV": {"r²SCAN": 3.08, "HSE06": 3.28, "DD-PBE0": 4.13, "HISS": 4.34, "HSE06, relaxed": 3.31}}}, {"charge": "+1", "starting_structures": "5, of which 4 gave electrons to the conduction band", "trapped_electrons": {"of_the_highest_filled_level": "Ga with 3 O has 32% (and gains 0.51 e), In with 5 O has 4% (and gains 0.08 e)", "closest_of_those_metals": "Ga–In at 3.53 Å, against 3.42 in the perfect film"}, "film's_change": {"furthest_move": "Ga by 1.21 Å", "move_over_0.5_Å": "1 Ga, 1 Zn and 2 O", "bonds_broken": "1 In–O and 1 Ga–O", "bonds_made": "1 Ga–O and 3 Zn–O"}, "trapped_electrons'_Kohn–Sham_level_eV": {"r²SCAN": -0.48, "HSE06": -0.96, "DD-PBE0": -1.8, "HISS": -1.5, "HSE06, relaxed": -1.03}, "formation_energy_eV": {"r²SCAN": 4.56, "HSE06": 4.61, "DD-PBE0": 5.05, "HISS": 5.3, "HSE06, relaxed": 4.63}, "of_which_the_images'_correction_in_r²SCAN_eV": 0.12}, {"charge": "0", "starting_structures": "39, of which 10 gave electrons to the conduction band", "trapped_electrons": {"of_the_highest_filled_level": "In with 4 O has 21% (and gains 0.70 e), Zn with 3 O has 17% (and gains 0.36 e)", "closest_of_those_metals": "In–Zn at 2.66 Å, against 3.46 in the perfect film"}, "film's_change": {"furthest_move": "In by 0.75 Å", "move_over_0.5_Å": "1 In and 2 O", "bonds_broken": "1 In–O", "bonds_made": "1 Ga–O"}, "atoms_within_3.5_Å_xyz": "In -1.06 -0.25 -1.20; Zn -0.86 1.62 0.68; Ga 0.37 -1.69 1.44; O -0.75 -2.27 -0.07; Ga 2.20 -0.57 -1.14; O 0.76 -1.35 -2.06; O 2.64 0.67 0.20; O 1.83 -2.06 0.29; Ga 1.86 1.00 1.86; O 1.02 -0.43 2.63; O -2.08 0.74 1.94; O 0.89 2.49 1.41; O -3.22 -0.36 -0.77; O -1.38 0.81 -3.01; Zn 0.79 -3.27 -0.95", "trapped_electrons'_Kohn–Sham_level_eV": {"r²SCAN": -0.34, "HSE06": -0.83, "DD-PBE0": -1.64, "HISS": -1.24, "HSE06, relaxed": -0.97}, "formation_energy_eV": {"r²SCAN": 4.4, "HSE06": 4.2, "DD-PBE0": 4.28, "HISS": 4.66, "HSE06, relaxed": 4.18}}], "level_(+2/0)_from_the_conduction_edge_eV": {"r²SCAN": 0.4, "HSE06": 0.18, "DD-PBE0": -0.21, "HISS": -0.14, "HSE06, relaxed": 0.16}, "that_level_with_the_lower_forms_one_hop_away_eV": {"r²SCAN": 0.66, "HSE06": 0.46, "DD-PBE0": 0.07, "HISS": 0.16, "HSE06, relaxed": 0.44}, "stable_charge_at_the_conduction_edge,_before_any_hop": {"r²SCAN": "+2", "HSE06": "+2", "DD-PBE0": "0", "HISS": "0", "HSE06, relaxed": "+2"}, "those_methods_agree_on_it": false, "levels_with_every_charge_at_the_chosen_site_eV": {"(+2/+1)": {"r²SCAN": 0.96, "HSE06": 0.77, "DD-PBE0": 0.36, "HISS": 0.37, "HSE06, relaxed": 0.75}, "(+1/0)": {"r²SCAN": -0.15, "HSE06": -0.41, "DD-PBE0": -0.77, "HISS": -0.64, "HSE06, relaxed": -0.44}}, "correlation_energy_U_there,_the_second_electron's_level_less_the_first's_eV": {"r²SCAN": -1.11, "HSE06": -1.17, "DD-PBE0": -1.13, "HISS": -1.01, "HSE06, relaxed": -1.19}, "notes": ["Adding this defect and undoing it lowered the cell by 0.18 eV in r²SCAN, so the search began again from the lower cell, in which the chosen O may have moved, and all values are counted from that.", "At charge +1, in r²SCAN, the highest filled level lies over the conduction edge or within 0.6 eV of it, so in a larger cell the band may take its electrons.", "At charge 0, r²SCAN's search found a way under 0.2 eV high on which it gives electrons to the conduction band.", "In DD-PBE0 and HISS, the other charge is the stable one after that hop."], "note_on_the_runs": "A run of rough relaxations has up to four, with the time of all and the steps of the longest.", "run_times": ["rough r²SCAN relaxations of a search, in our DFT code, 21 runs (167 to 168 atoms): 51 to 895 s each on 4 vCPUs (AMD EPYC).", "relaxations with a learned potential, and not DFT, 4 runs (167 atoms): 5 to 8 s each on one shared H100.", "rough r²SCAN relaxations of a search, in our DFT code, 38 runs (167 to 168 atoms): 50 to 599 s each on 8 vCPUs (AMD EPYC, Intel Xeon).", "r²SCAN relaxation and single point, in our DFT code, 5 runs (167 to 168 atoms): 203 to 458 s each on 8 vCPUs (AMD EPYC).", "single points in HSE06, DD-PBE0, HISS, with the search for lower states, in our DFT code, 3 runs (167 to 168 atoms): 38 to 47 s each on one H200.", "HSE06 relaxation and single point, in our DFT code, 3 runs (167 to 168 atoms): 20 to 26 s each on one H200.", "single points in HSE06, DD-PBE0, HISS, with the search for lower states, in our DFT code (167 atoms): 193 s on one H100.", "HSE06 relaxation and single point, in our DFT code (167 atoms): 56 s on one H100.", "the molecule O₂ in each method, in our DFT code (2 atoms): 231 s on 8 vCPUs (AMD EPYC).", "r²SCAN force constants by finite differences, in our DFT code (168 atoms): 213 s on 8 vCPUs (AMD EPYC).", "single points in r²SCAN, HSE06, DD-PBE0, HISS, with the search for lower states, in our DFT code (168 atoms): 124 s on one H200.", "single points in HSE06, with the search for lower states, in our DFT code (168 atoms): 42 s on one H200."]}